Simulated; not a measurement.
{"formula": "Zr8Co3Zn", "space_group": "C222", "property": "electric field gradients and quadrupole couplings", "method": {"name": "r²SCAN", "program": "dft", "known_error": "In our tests on 74 crystals, none a known magnet or with a U, 83 quadrupole couplings lay typically 10% from the measured ones, but small ones can be far off, and in four salts with nearly degenerate d orbitals Fe's Mössbauer splittings were mostly 1.6 to 3 times too large."}, "notes": ["The gradients are for atoms at rest. Vzz is the tensor's principal value of largest size. A coupling is the size of eQVzz/h, for the isotope's tabulated quadrupole moment Q (Stone, IAEA, INDC(NDS)-0833, 2021). A site's number counts its element's sites in the structure's order.", "The gradients are those of the magnetic state, whose order, uneven filling of the orbitals or slight distortion can give a site a gradient or an asymmetry that the structure's symmetry forbids. Where it makes a site's atoms differ, the largest is given. An NQR line leaves out the hyperfine field of that order, which would split it.", "The remaining notes are on the crystal's structure and ground state.", "r²SCAN puts the magnetic metals Cr, Fe and Co too low in energy beside many of their compounds, so one that has been made can seem unstable, most of all where that element is among its competing phases.", "r²SCAN can give a metal moments that are too large, or that the real one lacks, and can choose the wrong order."], "caution": "Some of these results are doubtful; see the notes after them.", "structure": {"cell": {"a": 5.412, "b": 9.286, "c": 8.991}, "sites": [["Zr", "4k", 0.25, 0.25, 0.5848], ["Zr", "4k", 0.25, 0.25, 0.9191], ["Zr", "8l", 0.2473, 0.4158, 0.2375], ["Co", "2a", 0, 0, 0], ["Co", "2b", 0, 0.5, 0], ["Co", "2c", 0.5, 0, 0.5], ["Zn", "2d", 0, 0, 0.5]], "relaxed_in": "r²SCAN", "starting_structure": "a calculated one, made by putting other elements into a structure from the Materials Project or the Crystallography Open Database and relaxing it with the learned potential PET-OMat"}, "values": {"sites": {"Zr1": {"Vzz_1e21_V_per_m2": 8.02, "asymmetry": 0.64, "isotope": "91Zr", "quadrupole_coupling_size_MHz": 34.1, "highest_NQR_line_MHz": 9.58}, "Zr2": {"Vzz_1e21_V_per_m2": 11.2, "asymmetry": 0.73, "isotope": "91Zr", "quadrupole_coupling_size_MHz": 47.6, "highest_NQR_line_MHz": 13.2}, "Zr3": {"Vzz_1e21_V_per_m2": -6.21, "asymmetry": 0.89, "isotope": "91Zr", "quadrupole_coupling_size_MHz": 26.4, "highest_NQR_line_MHz": 7.12}, "Co1": {"Vzz_1e21_V_per_m2": 3.08, "asymmetry": 0.64, "Vzz_axis": "along c", "isotope": "59Co", "quadrupole_coupling_size_MHz": 31.2, "highest_NQR_line_MHz": 6.41}, "Co2": {"Vzz_1e21_V_per_m2": 4.05, "asymmetry": 0.61, "Vzz_axis": "along c", "isotope": "59Co", "quadrupole_coupling_size_MHz": 41.1, "highest_NQR_line_MHz": 8.48}, "Co3": {"Vzz_1e21_V_per_m2": 0.82, "asymmetry": 0.89, "Vzz_axis": "along a (towards a neighbouring Zn)", "isotope": "59Co", "quadrupole_coupling_size_MHz": 8.34, "highest_NQR_line_MHz": 1.63}, "Zn": {"Vzz_1e21_V_per_m2": 1.37, "asymmetry": 0.73, "isotope": "67Zn", "quadrupole_coupling_size_MHz": 4.03, "highest_NQR_line_MHz": 1.12}}}, "ground_state": {"method": "r²SCAN", "program": "dft", "energy_above_hull_meV_per_atom": 66, "magnetic_order": "ferromagnetic"}, "notes_on_the_results": {"notes": ["By Löwdin's projections, Co1's d orbitals hold 7.93 electrons, and dxy + dx²−y² − (dxz + dyz)/2 − dz² is −0.04, with z along the axis of Vzz; Co2's d orbitals hold 7.90 electrons, and dxy + dx²−y² − (dxz + dyz)/2 − dz² is −0.01, with z along the axis of Vzz; Co3's d orbitals hold 7.85 electrons, and dxy + dx²−y² − (dxz + dyz)/2 − dz² is +0.01, with z along the axis of Vzz. These counts move charge from anions to cations, so they compare only between sites with like neighbours, and to about 0.03 electron. A positive imbalance makes Vzz more positive, but uneven p orbitals, which aren't counted, often outweigh it.", "At Zr1, Zr2, Zr3 and Zn, a coarser mesh of k-points may change the gradient by up to a quarter, or by 0.04 × 10²¹ V/m² where it is small.", "Where the asymmetry is near 1, Vzz's sign and axis say little."]}, "run_times": {"this_property": ["r²SCAN single point with electric field gradients, 2 runs (12 atoms, spin-polarised): 2.1 min (384 k-points) and 4.3 min (864 k-points) on 16 vCPUs (AMD EPYC).", "r²SCAN single point (12 atoms, 384 k-points, spin-polarised): 2.5 min on 16 vCPUs (AMD EPYC).", "Together these used 2.4 vCPU-hours."]}}